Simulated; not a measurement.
{"formula": "NbN", "space_group": "P6_3/mmc", "property": "shifts of the vibrations at Γ with pressure", "method": {"name": "harmonic modes at Γ, from force constants by perturbation theory in r²SCAN, in cells with 2% less and more volume, with the shape and atoms relaxed", "program": "The DFT code, with our own scripts for the modes and their slopes", "known_error": "In our only test on a metal, Sb, the slope was nearly twice the measured one, while in 14 insulators without moments, half of 62 measured slopes, all under 10 cm⁻¹ per GPa, were met within 0.4."}, "notes": ["A Grüneisen parameter is −d ln ν/d ln V, and a slope is that times the frequency over the bulk modulus, both at zero pressure and 0 K.", "In our tests on 20 non-magnetic metals in r²SCAN, 1.5 times the k-points along each axis changed the highest line's Grüneisen parameter by 3% or less in 18, and by 10 and 14% in the other two.", "In our tests, two codes' Grüneisen parameters differed by up to 0.15 for lines above 170 cm⁻¹, and mostly by up to 0.4 for those from 90 to 150, and none under 90 was compared.", "The k-points can move a metal's low modes far: in our tests a denser mesh raised one by half in one metal, and made a large imaginary one real in another.", "The remaining notes are on the crystal's structure and ground state.", "A real form can lie above another if it is made at high pressure or temperature. DFT can also misrank two forms, as r²SCAN puts rutile above anatase, and hcp Co above bcc."], "caution": "Some of these results are doubtful; see the notes after them.", "structure": {"cell": {"a": 2.97, "c": 5.58}, "sites": [["Nb", "2c", "1/3", "2/3", 0.25], ["N", "2a", 0, 0, 0]], "relaxed_in": "r²SCAN", "starting_structure": "a measured one from the Crystallography Open Database"}, "values": {"highest_mode_slope_cm-1_per_GPa": 3.1, "highest_mode_gruneisen_parameter": 1.58, "least_gruneisen_parameter_of_modes_from_50_cm-1": 1.36, "modes": [{"frequency_cm-1": 173, "symmetry": "E2g", "allowed_in": "Raman", "gruneisen_parameter": 2.35, "slope_cm-1_per_GPa": 1.2, "kinetic_energy_and_motion": "Nb 100%"}, {"frequency_cm-1": 346, "symmetry": "B1g", "allowed_in": "neither Raman nor infrared", "gruneisen_parameter": 1.36, "slope_cm-1_per_GPa": 1.4, "kinetic_energy_and_motion": "Nb 100%"}, {"frequency_cm-1": 442, "symmetry": "E1u", "allowed_in": "infrared", "gruneisen_parameter": 2.46, "slope_cm-1_per_GPa": 3.3, "kinetic_energy_and_motion": "N 87%; stretches Nb–N"}, {"frequency_cm-1": 481, "symmetry": "E2u", "allowed_in": "neither Raman nor infrared", "gruneisen_parameter": 1.97, "slope_cm-1_per_GPa": 2.9, "kinetic_energy_and_motion": "N 100%"}, {"frequency_cm-1": 618, "symmetry": "A2u", "allowed_in": "infrared", "gruneisen_parameter": 1.98, "slope_cm-1_per_GPa": 3.7, "kinetic_energy_and_motion": "N 87%; stretches Nb–N"}, {"frequency_cm-1": 664, "symmetry": "B2u", "allowed_in": "neither Raman nor infrared", "gruneisen_parameter": 1.58, "slope_cm-1_per_GPa": 3.1, "kinetic_energy_and_motion": "N 100%; stretches Nb–N"}], "bulk_modulus_GPa": 333, "percent_change_of_axes_for_1_percent_of_volume": {"a": 0.33, "c": 0.33}}, "measured": ["Measured on NbN (hexagonal epsilon-NbN, P63/mmc): bulk modulus 360 GPa (powder, synchrotron XRD in diamond-anvil cell).", "Measured on NbN (hexagonal epsilon, P63/mmc): bulk modulus 373 GPa (ceramic, 300 K, ultrasonic measurements).", "Measured on NbN (hexagonal epsilon-NbN, P63/mmc): bulk modulus 373.3 GPa (ceramic, 300 K, ultrasonic interferometry)."], "ground_state": {"method": "r²SCAN", "program": "dft", "energy_above_hull_meV_per_atom": 27, "magnetic_order": "none"}, "notes_on_the_results": {"notes": ["If it's really a metal, free electrons largely hide the infrared lines.", "A separate calculation of its harmonic spectrum, by frozen waves, found no imaginary mode at its own wavevectors.", "The remaining notes are on the crystal's structure and ground state.", "The crystal lies 27 meV per atom above another structure of this formula, one built by analogy with a form of TaN, in space group P-62m."]}, "run_times": {"this_property": ["r²SCAN relaxation in a fixed cell, 5 runs (4 atoms, 5,808 k-points, 1 step): 6 to 9 s each on 16 vCPUs (AMD EPYC), summing to 34 s.", "r²SCAN DFPT Γ-point phonons with their ground state, 3 runs (4 atoms, 5,808 k-points): 1.8 min each on 16 vCPUs (AMD EPYC), summing to 5.5 min.", "Together these used 96 vCPU-minutes."]}}